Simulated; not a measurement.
{"formula": "Dy2(SO3)2(SO4)·2H2O", "space_group": "C2/c", "property": "effective masses", "method": {"name": "r²SCAN without spin–orbit coupling or phonons, as the bare bands' conductivity masses, averaged over each edge's carriers at 300 K", "program": "Our DFT code and BoltzTraP2 26.3.1"}, "notes": ["A carrier's mass is the harmonic mean over directions.", "The distance to the next band is the least at one k-point, among the states within 0.1 eV of the edge.", "Real 4f levels, which are left out, can lie within the gap, and then take the place of a band edge.", "Coordinates of k are in the reciprocal axes of the conventional cell.", "The remaining notes are on the crystal's structure and ground state.", "Dy is calculated as trivalent, with its 4f electrons held in the core, so their moment and levels are left out. Its PAW file is pslibrary's, regenerated with an added f projector that was set by agreement with VASP.", "The gap in r²SCAN is usually too narrow, but the 4f levels that are left out, above all Pr's and Tb's, can really lie inside a wide gap, and make the real one narrower still."], "caution": "Some of these results are doubtful; see the notes after them.", "values": {"electron_mass_mₑ": 2.7, "electron_masses_by_direction_mₑ": {"along c": 1.5, "along b": 2.7, "normal to the bc plane": 16}, "electron_density_of_states_mass_mₑ": 5.3, "effective_density_of_conduction_states_at_300_K_per_cm3": 3.1e+20, "conduction_bottom_at": "zone-boundary point k = (0.5, 0.5, 0)", "distance_to_the_next_conduction_band_eV": 0.0, "hole_mass_mₑ": 6.3, "hole_masses_by_direction_mₑ": {"at 9° from a": 4.4, "at 9° from the normal to the ab plane": 4.9, "along b": 25}, "hole_density_of_states_mass_mₑ": 6.5, "effective_density_of_valence_states_at_300_K_per_cm3": 4.1e+20, "valence_top_at": "Γ", "distance_to_the_next_valence_band_eV": 0.0}, "structure": {"cell": {"a": 11.633, "b": 6.763, "c": 12.727, "beta": 102.31}, "sites": [["Dy", "8f", 0.1998, 0.0121, 0.1746], ["H", "8f", 0.0079, 0.3054, 0.3596], ["H", "8f", 0.0499, 0.1032, 0.4113], ["S", "4e", 0, 0.6669, 0.25], ["S", "8f", 0.2205, 0.4775, 0.576], ["O", "8f", 0.0204, 0.1781, 0.1214], ["O", "8f", 0.0432, 0.2086, 0.6718], ["O", "8f", 0.0953, 0.4655, 0.807], ["O", "8f", 0.1881, 0.0034, 0.4932], ["O", "8f", 0.2282, 0.1877, 0.3419], ["O", "8f", 0.2441, 0.3471, 0.1556]], "relaxed_in": "r²SCAN", "starting_structure": "a measured one from the Crystallography Open Database"}, "ground_state": {"method": "r²SCAN", "program": "our DFT code", "energy_above_hull_meV_per_atom": 29, "magnetic_order_without_4f_moments": "none"}, "notes_on_the_results": {"on_the_method": {"known_error": "We have no test on bands as narrow as its holes', whose masses depend strongly on the functional, and whose real carriers often hop as small polarons."}}, "run_times": {"this_property": ["Our DFT code, r²SCAN single point with band energies, 5 runs (42 atoms, 24 k-points): from 15 s (bands at 34 k-points) to 81 s (bands at 320 k-points) on 16 vCPUs (AMD EPYC), summing to 4.7 min.", "BoltzTraP2, band interpolation and Boltzmann transport (42 atoms, 8 bands, 505 irreducible k-points): 5 s on 4 vCPUs (Intel Xeon).", "Together these used 76 vCPU-minutes."]}}